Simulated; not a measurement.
{"formula": "Hf2FeGe2", "space_group": "C2/m", "property": "magnetic moments under pressure", "method": {"name": "r²SCAN, from cells of slightly less and more volume with the shape and atoms relaxed, at 0 K", "program": "dft", "known_error": "In our tests of r²SCAN on three strongly magnetic metals, the net moment's fall with pressure was within 12% of the measured one in two of them, but three times too small in YFe₂, and in 29 crystals whose d ln m/d ln V was 1 or more, another meta-GGA found no magnetic order in half, and typically differed by a factor of two in the rest."}, "notes": ["The values leave out spin–orbit coupling.", "The remaining notes are on the crystal's structure and ground state.", "r²SCAN puts the magnetic metals Cr, Fe and Co too low in energy beside many of their compounds, so one that has been made can seem unstable, most of all where that element is among its competing phases.", "r²SCAN can give a metal moments that are too large, or that the real one lacks, and can choose the wrong order."], "caution": "The crystal's structure or ground state is in some doubt; see the notes after the results.", "structure": {"cell": {"a": 9.986, "b": 3.94, "c": 9.63, "beta": 118.23}, "sites": [["Hf", "4i", 0.0038, 0, 0.3275], ["Hf", "4i", 0.1878, 0, 0.1002], ["Fe", "4i", 0.2851, 0, 0.6338], ["Ge", "4i", 0.3537, 0, 0.4234], ["Ge", "4i", 0.4789, 0, 0.1214]], "relaxed_in": "r²SCAN", "starting_structure": "a calculated one from the Alexandria database"}, "values": {"log_moment_slope_with_log_volume": 1.7, "hydrostatic_bulk_modulus_GPa": 145}, "ground_state": {"method": "r²SCAN", "program": "dft", "energy_above_hull_meV_per_atom": 40, "magnetic_order": "antiferromagnetic"}, "notes_on_the_results": {"notes": ["With 2% less and more volume (steps of 0.02 in ln V), and the shape and atoms relaxed, in the same magnetic order, the pressure changes by +3.03 and −2.78 GPa, which is a bulk modulus of 145 GPa. Each 1% of volume changes a by 0.37%, b by 0.29% and c by 0.36%, and the angles too.", "The integral of the spin density's size, which is 0.53 μB per atom, changes by −3.50% when squeezed and by +3.30% when stretched, so d ln m/d ln V is 1.70.", "The remaining notes are on the crystal's structure and ground state.", "In its magnetic order, a distortion shifts atoms by up to 0.03 Å, which is averaged out in the structure that is given."]}, "run_times": {"this_property": ["r²SCAN relaxation in a fixed cell, 9 runs (40 atoms, 135 k-points, spin-polarised): from 3.8 min (3 steps) to 15 min (4 steps) on 16 vCPUs, summing to 66 min."]}}